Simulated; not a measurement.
{"formula": "K4FeP2S8", "space_group": "P-1", "property": "relaxed structure and formation energy", "method": {"name": "r²SCAN+rVV10", "program": "dft"}, "notes": ["A learned potential took the relaxation's first steps, and DFT finished it. No distortion of lower symmetry was looked for, except any that an order of spins or orbitals brings, so the crystal may be unstable against one.", "The hull is built from a list of measured and predicted phases of these elements, in the same method. Most of those were relaxed by a learned potential and then loosely by DFT, which in a few left the potential's cell as it was.", "In our tests the cohesive energies of 22 transition metals missed by 0.4 eV per atom on average, and a compound carries its elements' errors in proportion.", "A label such as K1 counts that element's sites, in the structure's order.", "Our list of phases has no other structure of this formula, so none was compared.", "Without a U, the gap in r²SCAN+rVV10 of a compound with moments on an open d shell can be several times too narrow.", "r²SCAN+rVV10 can choose the wrong magnetic order, or give one to a crystal that really has none."], "caution": "Some of these results are doubtful; see the notes after them.", "structure": {"cell": {"a": 6.369, "b": 6.899, "c": 8.867, "alpha": 87.44, "beta": 79.42, "gamma": 82.73}, "sites": [["K", "2i", 0.2694, 0.771, 0.5036], ["K", "2i", 0.2952, 0.3304, 0.1346], ["Fe", "1a", 0, 0, 0], ["P", "2i", 0.1681, 0.2641, 0.7333], ["S", "2i", 0.1424, 0.8001, 0.1714], ["S", "2i", 0.2271, 0.5213, 0.8048], ["S", "2i", 0.231, 0.245, 0.5021], ["S", "2i", 0.3187, 0.0325, 0.8499]], "relaxed_in": "r²SCAN+rVV10", "before_relaxation": {"source": "a calculated one from the Open Quantum Materials Database", "space_group": "P-1", "cell": {"a": 6.453, "b": 6.98, "c": 9.022, "alpha": 86.79, "beta": 81.85, "gamma": 84.49}, "sites": [["K", "2i", 0.2546, 0.7802, 0.5184], ["K", "2i", 0.2895, 0.3383, 0.1406], ["Fe", "1a", 0, 0, 0], ["P", "2i", 0.172, 0.2654, 0.7396], ["S", "2i", 0.1339, 0.8077, 0.1772], ["S", "2i", 0.2245, 0.5233, 0.8127], ["S", "2i", 0.2402, 0.2513, 0.5129], ["S", "2i", 0.3132, 0.0377, 0.8637]]}}, "values": {"formation_energy_eV_per_atom": -0.973, "energy_above_hull_meV_per_atom": 39, "cohesive_energy_eV_per_atom": 3.66, "band_gap_eV": 1.5, "gap_is_direct": false, "least_direct_gap_eV": 2.03, "density_g_per_cm3": 2.32, "volume_Å3_per_atom": 25.32, "magnetic_order": "ferromagnetic", "kind_of_order_is_decided_in_this_method": false, "net_moment_μB_per_formula_unit": 2.0, "dimensions_of_bonding": 3, "is_polar": false, "nearest_neighbours_Å": {"P–S": 2.01, "Fe–S": 2.24, "K–S": 3.1}, "neighbours": {"K1": "7 S (5 at 3.10 to 3.25 and 2 at 3.67 to 3.71 Å) [1 more S at 4.01 Å]", "K2": "8 S (7 at 3.23 to 3.47 and 1 at 3.89 Å) and 1 Fe at 3.51 Å [1 more S at 4.10 Å]", "Fe": "4 S at 2.24 Å [FeS₄ square, angles 86 to 94°]", "P": "4 S at 2.01 to 2.10 Å", "S1 and S4": "1 P at 2.09 to 2.10 Å, 1 Fe at 2.24 Å (P–S–Fe 89°) and 3 K (2 at 3.19 to 3.30 and 1 at 3.71 to 3.89 Å)", "S2": "1 P at 2.01 Å and 4 K at 3.10 to 3.47 Å", "S3": "1 P at 2.02 Å and 5 K (4 at 3.16 to 3.25 and 1 at 3.67 Å)"}, "shortest_distances_of_other_pairs_Å": {"K–P": 3.79}, "lowest_mixture_of_other_formulas": [{"formula": "K4P2S6", "space_group": "P2_1/c", "share_of_atoms": 0.8, "formation_energy_eV_per_atom": -1.123, "structure_is_from": "the Materials Project"}, {"formula": "FeS2", "space_group": "Pnnm", "share_of_atoms": 0.2, "formation_energy_eV_per_atom": -0.57, "structure_is_from": "the Materials Project"}], "energy_above_that_mixture_meV_per_atom": 39}, "notes_on_the_results": {"notes": ["Another state ties with parallel spins, which are shown by convention.", "The lowest orders that were compared lie within 1 meV per magnetic atom of each other, so in this method the crystal would order only below about 10 K, if at all, unless other pairs of spins couple more strongly.", "Through its 4 S, Fe shares edges with 2 P. Through its 4 S, P shares an edge with 1 Fe. That count leaves out K.", "The formation energy is relative to bcc K, ferromagnetic bcc Fe, black P (measured enthalpies usually start from red P or else from white P, which lies higher) and orthorhombic S₈.", "The FeS₂ in the mixture lies 7 meV per atom below its usual form, which is in space group Pa-3 (COD 7700358).", "The magnetic order is undecided, since the lowest states are too close to rank with confidence.", "The gap depends on the order: in r²SCAN+rVV10 and on the same k-points, another state, with opposed spins and no net moment, has a gap that is 0.08 eV wider.", "The band gap runs from the top of the valence bands at the zone-boundary point k = (0.5, 0, 0.5) in the minority spin to the bottom of the conduction bands at the zone-boundary point k = (0.5, 0, 0) in the other. The least direct gap within one spin lies at the zone-boundary point k = (0.5, 0, 0.5). Here k is in the reciprocal axes of the conventional cell."], "on_the_method": {"known_error": "On compounds with a large volume per atom in our tests, it missed measured formation enthalpies by 0.06 eV per atom and volumes by 1.7% on average. Its competing phases and elements may have used any of our builds. Put on one zero, their energies agreed within 0.13 meV per atom in nine of ten, but about one magnetic run in fifty ended in another state."}}, "run_times": {"relaxation_and_ground_state": ["The learned potential PET-OMat, first guess at the structure, which DFT may not use (15 atoms): 10 s on 4 vCPUs (AMD EPYC).", "r²SCAN+rVV10 single point, 24 runs (spin-polarised): from 5 s (15 atoms, 18 k-points, light settings) to 67 s (30 atoms, 60 k-points) on 16 vCPUs (Intel Xeon), summing to 8.9 min.", "r²SCAN+rVV10 single point (15 atoms, 18 k-points, light settings): 13 s on 4 vCPUs (Intel Xeon).", "r²SCAN+rVV10 relaxation, 3 runs (15 atoms, spin-polarised): from 9 s (24 k-points, 2 steps) to 38 s (48 k-points, 8 steps) on 16 vCPUs (Intel Xeon), summing to 76 s.", "r²SCAN+rVV10 single point with band energies, 2 runs (15 atoms, 120 k-points, spin-polarised): 39 s (bands at 22 k-points) and 40 s (bands at 107 k-points) on 16 vCPUs (Intel Xeon).", "Together these used 3.1 vCPU-hours."]}}